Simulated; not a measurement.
{"formula": "Ir2HfGa", "space_group": "P4/mmm", "property": "electric field gradients and quadrupole couplings", "method": {"name": "r²SCAN", "program": "dft", "known_error": "These runs use's own PAW data, which differ from the ground state's."}, "notes": ["The gradients are for atoms at rest. Vzz is the tensor's principal value of largest size. A coupling is the size of eQVzz/h, for the isotope's tabulated quadrupole moment Q (Stone, IAEA, INDC(NDS)-0833, 2021).", "Spin–orbit coupling is left out, which can move the gradients at and beside Ir and Hf. In our tests it moved some heavy elements' by next to nothing, and Bi's in Bi₂Se₃ by over half."], "caution": "Some of these results are doubtful; see the notes after them.", "values": {"sites": {"Ir": {"Vzz_1e21_V_per_m2": 17.3, "asymmetry": 0.84, "Vzz_axis": "along c", "isotope": "191Ir", "quadrupole_coupling_size_MHz": 342, "highest_NQR_line_MHz": 190}, "Hf": {"Vzz_1e21_V_per_m2": -14.6, "asymmetry": 0.0, "isotope": "177Hf", "quadrupole_coupling_size_MHz": 1191, "highest_NQR_line_MHz": 255}, "Ga": {"Vzz_1e21_V_per_m2": 2.47, "asymmetry": 0.0, "isotope": "69Ga", "quadrupole_coupling_size_MHz": 10.2, "highest_NQR_line_MHz": 5.1}}}, "structure": {"cell": {"a": 4.184, "c": 3.563}, "sites": [["Ir", "2e", 0, 0.5, 0.5], ["Hf", "1a", 0, 0, 0], ["Ga", "1c", 0.5, 0.5, 0]], "relaxed_in": "r²SCAN", "starting_structure": "a calculated one from the Open Quantum Materials Database"}, "ground_state": {"method": "r²SCAN", "program": "dft", "energy_above_hull_meV_per_atom": 63, "magnetic_order": "none"}, "notes_on_the_results": {"notes": ["By Löwdin's projections in the DFT code, Ir's d orbitals hold 8.02 electrons, and dxy + dx²−y² − (dxz + dyz)/2 − dz² is −0.10, with z along the axis of Vzz. These counts move charge from anions to cations, so they compare only between sites with like neighbours, and to about 0.03 electron. A positive imbalance makes Vzz more positive, but uneven p orbitals, which aren't counted, often outweigh it.", "The gradient at Ir is less sure than the known error says.", "At Hf and Ga, a coarser mesh of k-points may change the gradient by up to a quarter, or by 0.04 × 10²¹ V/m² where it is small.", "Where the asymmetry is near 1, Vzz's sign and axis say little.", "The remaining notes are on the crystal's structure and ground state.", "The crystal lies 63 meV per atom above another structure of this formula, one from OQMD in space group I4/mmm."]}, "run_times": {"this_property": ["r²SCAN single point with electric field gradients (4 atoms, 15,884 k-points): 89 s on 4 vCPUs (Intel Xeon).", "r²SCAN single point with electric field gradients on a coarser k-mesh as a check (4 atoms, 6,300 k-points): 67 s on 4 vCPUs (Intel Xeon).", "r²SCAN single point (4 atoms, 3,146 k-points): 32 s on 4 vCPUs (Intel Xeon).", "Together these used 13 vCPU-minutes."]}}